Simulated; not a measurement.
{"formula": "LiNb3O8", "space_group": "Cmcm", "property": "point defect", "of": {"defect": "C on O's site", "site": ["O", "4c", 0, 0.788, 0.25]}, "method": {"name": "HSE06 supercell at one k-point, with the atoms held where r²SCAN left them after a search in PBEsol, and corrected for its size", "program": "VASP 6.6.1, with our DFT code for the band gap and the permittivities, and pydefect 0.10.1 for the correction"}, "notes": ["In such a compound of Nb, HSE06's gap may be too wide as well as too narrow, and the levels' depths err with it.", "The remaining notes are on the crystal's structure and ground state.", "In a wide-gap oxide of Ti, V, Nb, Ta, Mo or W, the gap in r²SCAN is typically 0 to 15% below the measured edge of absorption, by our tests."], "caution": "Some of these results are doubtful; see the notes after them.", "structure": {"cell": {"a": 3.804, "b": 20.675, "c": 8.832}, "sites": [["Li", "4c", 0, 0.0139, 0.25], ["Nb", "4c", 0, 0.2596, 0.25], ["Nb", "8f", 0, 0.1274, 0.5562], ["O", "4c", 0, 0.788, 0.25], ["O", "4c", 0, 0.9208, 0.25], ["O", "8f", 0, 0.0645, 0.0746], ["O", "8f", 0, 0.2039, 0.0919], ["O", "8f", 0, 0.3469, 0.0909]], "relaxed_in": "r²SCAN", "starting_structure": "a guess, made by putting other elements into another crystal's structure, and relaxing or resizing it with learned potentials"}, "values": {"host_band_gap_eV": 4.15, "stable_charges": null, "transition_levels": [{"charges": "+4/+3", "above_valence_band_eV": 2.71, "below_conduction_band_eV": 1.43}, {"charges": "+3/-2", "above_valence_band_eV": null, "below_conduction_band_eV": null}]}, "ground_state": {"method": "r²SCAN", "program": "our DFT code", "energy_above_hull_meV_per_atom": 36, "magnetic_order": "none"}, "notes_on_the_results": {"notes": ["Charges from +4 to −2 were calculated, in a supercell of 72 atoms whose images lie 9.6 Å apart. There, at one mean-value k-point, away from Γ, VASP relaxed 30 defect structures with PBEsol, and then, with r²SCAN, the best at each charge that the defect held. A relaxation stops, often at its first step in the second functional, once it is predicted to gain under 4 meV more in the first or 8 meV in the second, and that gain is counted. One that runs out of steps may have up to 50 meV left. The size correction (after Kumagai and Oba) uses a static permittivity of 7 to 22 by axis. Of three sites it is on the one that is lowest at a charge of −2, by 1.35 and 2.48 eV in PBEsol. Its other charges were started only there, and on another site its levels may differ. Of the five sites that O has, only three were calculated.", "VASP then ran HSE06 on seven of the defect's structures and on the perfect cell, with the atoms held. Those are the states that were stable in r²SCAN or might become so, and the hybrid hasn't tested any other charge. The valence-band top is the perfect cell's highest level, moved by r²SCAN's step from its k-point to the true top, and the gap of 4.1 eV is HSE06's by our DFT code.", "The study in r²SCAN has these doubts. The closed shell at a charge of +2 came out unstable beside a stable open one, from whose structure it wasn't started. So a lower form or spin of it may have been missed, and its energy and levels aren't settled. That charge may be the lowest in mid-gap, so the energy there isn't settled. The hybrid ran only on its structures, so a level beside a charge of +2 isn't settled here either.", "As the Fermi level rises through the gap, the defect's charge seems to go from +4 to +3, then −2. (+4/+3) lies 2.71 eV above the valence-band top and 1.43 eV below the conduction-band bottom. (+3/−2) isn't settled, and came out 3.04 eV above the valence-band top and 1.11 eV below the conduction-band bottom. It takes more than one electron at once (negative U), and there the charge +2 lies 0.06 eV higher, +1 lies 0.69 eV higher, 0 lies 0.49 eV higher and −1 lies 0.32 eV higher.", "Counting from the valence-band top, the study from r²SCAN's energies, in the same gap, has (+4/+3) at 2.70 eV; (+3/−2) at 2.94 eV. Not all of that study's levels are settled.", "At a charge of −2, it has 4 Nb at 1.95 to 2.38 Å, where O had 4 Nb at 1.99 to 2.45 Å. At a charge of +3, with one unpaired electron and 74% of the atoms' spin on one Nb, it has 3 O at 1.40 Å, where O had 2 Nb at 1.99 Å (of which 2 Nb are now 2.41 to 2.64 Å away), and lies 1.8 Å off the site, and 2 O atoms have moved 0.6 to 0.8 Å off their sites. At a charge of +4, it has 3 O at 1.37 Å, where O had 2 Nb at 1.99 Å (of which 2 Nb are now 2.59 Å away), and lies 1.8 Å off the site, and 2 O atoms have moved 0.7 Å towards the defect's site.", "At a charge of +4 at least one starting structure didn't settle, or rearranged the whole cell, and is left out.", "No charge more positive than +4 was calculated, though it may reach one, so a level may be missing. Only the nearest neighbours are listed, so longer bonds may be left out.", "The remaining notes are on the crystal's structure and ground state.", "The crystal lies 36 meV per atom above another structure of this formula, a measured one (COD 9015591) in space group P2_1/c."], "on_the_method": {"known_error": "Only two deep acceptors' levels were checked, which were 0.06 and 0.13 eV deeper than measured."}}, "run_times": {"this_property": ["Our DFT code, r²SCAN single point (24 atoms, 36 k-points): 11 s on 4 vCPUs (AMD EPYC).", "Our DFT code, HSE06 single point with band energies (24 atoms, 36 k-points, bands at 1 k-point): 84 s on 16 vCPUs (AMD EPYC).", "Our DFT code, r²SCAN single point with band energies (24 atoms, 80 k-points, bands at 4 k-points): 22 s on 4 vCPUs (AMD EPYC).", "Our DFT code, r²SCAN DFPT Γ-point phonons, permittivity and Born charges with their ground state (24 atoms, 36 k-points, further k-points of its own for the field's response): 49 s on 16 vCPUs (AMD EPYC).", "pydefect, finite-size charge corrections, 35 runs: 2 to 3 s each on 4 vCPUs, summing to 83 s.", "Its runs, timed or not, include those on the perfect crystal, and the semilocal search for the defect's structures."]}}